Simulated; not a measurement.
{"formula": "TiRuRhSb", "space_group": "I-4m2", "property": "plasma frequency and Fermi velocity", "method": {"name": "r²SCAN", "program": "The DFT code and BoltzTraP2 26.3.1", "known_error": "In our tests on 28 metals, its plasma frequencies missed the measured ones by 13% in the median and were mostly too high, most of all in the magnets Fe and FeSn, at 1.7 and 2.6 times the measured."}, "notes": ["BoltzTraP2 interpolated the bands from 725 irreducible k-points. The sums over the Fermi surface are at 300 K, without spin–orbit coupling. The plasma frequency is Drude's, unscreened. All electrons are taken to have one mean free path λ, which isn't calculated. Correlations that make electrons heavier are left out."], "values": {"plasma_frequency_eV": 2.09, "rms_fermi_velocity_1e5_m_per_s": 3.94, "resistivity_times_mean_free_path_1e-16_ohm_m2": 50.9, "lowest_plasma_frequency_eV": 1.48, "highest_plasma_frequency_eV": 2.95, "resistivity_times_mean_free_path_along_best_axis_1e-16_ohm_m2": 27.1, "resistivity_times_mean_free_path_along_worst_axis_1e-16_ohm_m2": 90.3}, "structure": {"cell": {"a": 4.115, "c": 7.31}, "sites": [["Ti", "2a", 0, 0, 0], ["Ru", "2c", 0, 0.5, 0.25], ["Rh", "2d", 0, 0.5, 0.75], ["Sb", "2b", 0, 0, 0.5]], "relaxed_in": "r²SCAN", "starting_structure": "a calculated one from the Alexandria database"}, "ground_state": {"method": "r²SCAN", "program": "dft", "energy_above_hull_meV_per_atom": 104, "magnetic_order": "none"}, "notes_on_the_results": {"notes": ["The plasma frequency is 1.48 eV in the ab plane and 2.95 along c, with a root mean square of 2.09. On their own k-mesh, these sums have 0.17 states per eV and atom at the Fermi level.", "The resistivity times λ is 90.3 × 10⁻¹⁶ Ω m² in the ab plane and 27.1 along c, with a harmonic mean of 50.9."]}, "run_times": {"this_property": ["r²SCAN single point with band energies, 5 runs (4 atoms, 800 k-points): from 11 s (bands at 114 k-points) to 70 s (bands at 725 k-points) on 4 vCPUs, summing to 2.3 min.", "BoltzTraP2, band interpolation and Boltzmann transport, 3 runs (4 atoms): from 9 s (5 bands, 725 irreducible k-points) to 10 s (5 bands, 301 irreducible k-points) on 4 vCPUs (Intel Xeon), summing to 29 s.", "Together these used 11 vCPU-minutes."]}}